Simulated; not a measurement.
{"formula": "La2Zn3Ga5", "space_group": "Ibam", "property": "optical response and colour of a metal", "method": {"name": "r²SCAN", "program": "dft", "known_error": "In our tests on 21 metals, its reflectance near 633 nm missed the measured one by 4 percentage points in the median, but by 19 to 28 in copper, TiN and AuAl₂, and in an earlier test by 38 in VN."}, "notes": ["The spectrum is that of independent particles, without local fields or spin–orbit coupling. The free electrons' damping isn't calculated, but taken as 0.1 eV. The transitions between bands are smeared by 0.1 eV, and their lifetimes, which would smooth peaks and dips, are left out.", "A reflectance is a flat surface's at normal incidence, and the colour is that of its mirror reflection in daylight. They and ε are means over polarisations. The film is free-standing and has that mean ε, and the sunlight is AM1.5G. The sphere is far smaller than the wavelength, and a value for a range is a mean over photon energy. The dip is the lowest clear local minimum from 390 to 750 nm, and its place is only rough.", "r²SCAN misplaces the f levels of La, so the transitions from or to them are unreliable.", "The lowest plasmon is taken as the first energy at which ε₁ rises through zero with an ε₂ under 2, or under 5 if that zero is sharp. The strongest peak of energy loss can lie far higher. Over 8 eV ε₁ often grazes zero, so the plasmon can be many eV wide, and another zero could have counted. Its energy hasn't been tested against measurement."], "structure": {"cell": {"a": 10.486, "b": 12.245, "c": 6.112}, "sites": [["La", "8j", 0.2469, 0.3746, 0], ["Zn", "4a", 0, 0, 0.25], ["Zn", "8j", 0.1286, 0.6266, 0], ["Ga", "4b", 0.5, 0, 0.25], ["Ga", "8g", 0, 0.2459, 0.25], ["Ga", "8j", 0.1366, 0.121, 0]], "relaxed_in": "r²SCAN", "starting_structure": "a calculated one from the Alexandria database"}, "values": {"unscreened_plasma_energy_of_free_electrons_eV": 4.09, "least_unscreened_plasma_energy_over_polarisations_eV": 3.42, "polarisation_of_plasmon_and_onset": "along c", "lowest_plasmon_eV": 13.41, "interband_onset_eV": null, "reflectance_percent": {"450 nm": 58, "550 nm": 59, "633 nm": 58, "650 nm": 57}, "permittivity_at_633_nm": {"ε1": 1.4, "ε2": 28}, "dip_in_reflectance": {"wavelength_nm": 700, "reflectance_percent": 56}, "interband_ε2": {"0.5 eV": 73, "0.75 eV": 45, "1 eV": 36, "1.25 eV": 28, "1.5 eV": 26, "2 eV": 27, "3 eV": 19, "5 eV": 6.9}, "colour_CIELAB": {"L*": 81, "a*": 0, "b*": 0, "C*": 1}, "sunlight_absorbed_by_an_opaque_piece_percent": 38, "daylight_through_a_10_nm_film_percent": 17, "width_of_hyperbolic_range_eV": 0.0, "absorption_of_a_small_sphere_in_water_um2_per_um3": {"400 to 700 nm": 11, "700 to 1350 nm": 5.0}, "mean_interband_ε2_from_800_to_2500_nm": 38}, "ground_state": {"method": "r²SCAN", "program": "dft", "energy_above_hull_meV_per_atom": 0, "magnetic_order": "none"}, "notes_on_the_results": {"notes": ["The free electrons' plasma energy is 4.09 eV (3.4 along a, 4.1 along b and 4.6 along c). The plasmon is given for light polarised along c, where the crystal conducts best. That polarisation's ε₁ first rises through zero at 1.44 eV, but with an ε₂ of 26 that is too damped to count as a plasmon. The lowest zero that is sharp, or has little loss, is the plasmon at 13.41 eV.", "For light polarised along c, the ε₂ of the transitions between bands is already over 1 at 0.3 eV, the lowest energy that is looked at, so no onset is given. A clear window, in which it stays under 1 just above the plasmon, is looked for only where the plasmon lies under 5 eV.", "At 633 nm, depending on the polarisation, it reflects 56% along a, 59% along b and 59% along c, a contrast of 3 points.", "The absorption of a small sphere of it in water has no strong, clear peak between 0.5 and 5 eV, but rises to 71 μm² per μm³ by 5 eV. The sphere's plasmon needs ε₁ near −3.5 and a small ε₂.", "From 1.35 eV to 1.49 eV, ε₁ is negative for one polarisation and positive for another, and that is the widest of several such stretches. But to count as hyperbolic it has to be larger in size than ε₂ in both, and no such range is 0.05 eV wide. Within that stretch it comes nearest at 1.44 eV, where ε is 0.54 + 28i along a, −1.4 + 25i along b and −0.05 + 26i along c."]}, "run_times": {"this_property": ["r²SCAN single point with independent-particle optics (20 atoms, 192 k-points, 96-point k-mesh for the optics, 285 bands, k·p interpolation between the k-points): 2.0 min on 16 vCPUs (AMD EPYC)."]}}